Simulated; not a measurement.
{"formula": "Pd8Au2Ge", "space_group": "C2/m", "property": "band gap", "method": {"name": "HSE06, without phonons or spin–orbit coupling", "program": "dft", "known_error": "In our tests HSE06 closed several narrow gaps, of up to 0.3 eV, and an optical one of 0.75 eV. A zero can also be false where the real crystal has a lower symmetry."}, "values": {"band_gap_eV": 0.0, "band_gap_with_spin_orbit_eV": null}, "structure": {"cell": {"a": 14.199, "b": 4.22, "c": 5.734, "beta": 99.43}, "sites": [["Pd", "4i", 0.0875, 0, 0.4275], ["Pd", "4i", 0.1645, 0, 0.9041], ["Pd", "4i", 0.3512, 0, 0.8184], ["Pd", "4i", 0.465, 0, 0.2543], ["Au", "4i", 0.2789, 0, 0.3514], ["Ge", "2a", 0, 0, 0]], "relaxed_in": "r²SCAN", "starting_structure": "a calculated one from the Alexandria database"}, "ground_state": {"method": "r²SCAN", "program": "dft", "energy_above_hull_meV_per_atom": 25, "band_gap_eV": 0.0, "band_gap_with_spin_orbit_eV": 0.0, "magnetic_order": "none"}, "notes_on_the_results": {"notes": ["HSE06 with spin–orbit coupling wasn't run, since so plain a metal would have no gap with it either."]}, "run_times": {"this_property": ["HSE06 single point with band energies (11 atoms, 100 k-points, bands at 13 k-points): 46 s on 16 vCPUs (AMD EPYC)."]}}